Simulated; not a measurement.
{"formula": "Ba4Au3Ge20", "space_group": "Pm-3n", "property": "relaxed structure and ground state", "method": {"name": "optB88-vdW", "program": "VASP 6.6.1", "in_general": "The crystal is relaxed with density functional theory in VASP, a plane-wave PAW code, using optB88-vdW, a nonlocal van der Waals functional, with spin. DFT starts from a learned potential's guess (PET-MAD or PET-OMat) where that lies near the starting structure, and from the starting structure too where the guess goes far. A few collinear magnetic orders are tried wherever a moment survives, and the relaxation keeps the starting symmetry unless such an order lowers it. All this is at 0 K, for perfectly ordered crystals, without zero-point energy, spin–orbit coupling or a Hubbard U. VASP gives the energies, forces and stresses, and our own optimiser moves the atoms and the cell, with the stress corrected for the finite cutoff."}, "structure": {"cell": {"a": 10.923}, "sites": [["Ba", "2a", 0, 0, 0], ["Ba", "6c", 0.25, 0, 0.5], ["Au", "6d", 0.25, 0.5, 0], ["Ge", "16i", 0.1831, 0.1831, 0.1831], ["Ge", "24k", 0, 0.1165, 0.3091]], "relaxed_in": "optB88-vdW", "starting_structure": "a calculated one from the Materials Project", "before_relaxation": {"space_group": "Pm-3n", "cell": {"a": 11.004}, "sites": [["Ba", "2a", 0, 0, 0], ["Ba", "6c", 0.25, 0, 0.5], ["Au", "6d", 0.25, 0.5, 0], ["Ge", "16i", 0.1831, 0.1831, 0.1831], ["Ge", "24k", 0, 0.1167, 0.3086]]}}, "values": {"volume_Å3_per_atom": 24.13, "density_g_per_cm3": 6.61, "formation_energy_eV_per_atom": -0.353, "band_gap_eV": 0.0, "magnetic_order": "none"}, "notes_on_the_results": {"notes": ["Relaxed Ba₄Au₃Ge₂₀: space group Pm-3n, 54 atoms in the primitive cell, 24.13 Å³ per atom, 6.61 g/cm³", "Neighbours: Ba1 has 20 Ge (8 at 3.46 and 12 at 3.61 Å). Ba2 has 20 Ge (8 at 3.66, 8 at 4.06 and 4 at 4.24 Å) and 4 Au at 3.86 Å. Au has 4 Ge at 2.54 Å and 4 Ba at 3.86 Å. Ge1 has 4 Ge at 2.53 Å, 4 Ba (1 at 3.46 and 3 at 4.06 Å) and 3 Au at 4.06 Å [9 more Ge at 4.00 to 4.10 Å]. Ge2 has 3 Ge (2 at 2.53 and 1 at 2.54 Å), 1 Au at 2.54 Å and 4 Ba (1 at 3.61, 2 at 3.66 and 1 at 4.24 Å) [11 more Ge at 4.07 to 4.18 Å].", "Formation energy: −0.353 eV per atom, from bcc Ba (space group Im-3m), fcc Au (space group Fm-3m) and Ge (space group Fd-3m).", "Magnetism: no moments survive from a start with parallel spins.", "Band gap (optB88-vdW): none, so it is a metal. Its Fermi level lies about 0.2 eV below a gap of about 0.3 eV, with 2 holes between them for every 54 atoms. The density of states at the Fermi level, averaged over about 0.1 eV, is 0.28 per eV per atom."]}, "run_times": {"this_calculation": ["The learned potential PET-MAD, first guess at the structure, which DFT may not use (54 atoms): 13 s on 4 vCPUs (AMD EPYC).", "VASP, optB88-vdW single point, 2 runs (54 atoms): 6.1 min (4 k-points, spin-polarised, light settings) and 18 min (54 k-points) on 32 vCPUs.", "The learned potential PET-OMat, finite-difference Hessian to precondition DFT's relaxation, 3 runs (54 atoms): 9 to 14 s each on 4 vCPUs (AMD EPYC), summing to 35 s.", "VASP, optB88-vdW relaxation, unconverged, 2 runs (54 atoms, 3×3×3 k-mesh, 26 steps): 2.7 to 4.9 h each on 32 vCPUs.", "VASP, optB88-vdW relaxation (54 atoms, 3×3×3 k-mesh, 8 steps): 2.1 h on 32 vCPUs (AMD EPYC).", "VASP, optB88-vdW single point with band energies (54 atoms, 54 k-points, bands at 26 k-points): 65 min on 32 vCPUs (AMD EPYC).", "Together these used 358 vCPU-hours."]}}